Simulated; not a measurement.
{"series": "Responses to fields and strains: Fluorite oxides with 1 Mg on cation sites and 1 anion vacancy, in a cell of 32 formula units, as a (001) film at +2% strain", "what_changes": "the host", "about": "These values are gathered from the members' own records, and the series may have further members that aren't given here. A pair of members is compared in the methods that have both. The methods disagree on it if two put it in opposite orders, each by more than any stated margin, and it's otherwise too close to tell if one is within that margin. Signs are counted likewise. A percentage is null where the mean size is within the margin. Agreement between methods doesn't show that they're right.", "quantities": [{"quantity": "the polar phase's static permittivity normal to the film", "methods_and_checks": ["DFT, for one domain at 0 K, from structures that the learned potential PET-MAD proposed. Each functional has its own relaxations. Against measurements, the static permittivity of stress-free cells in r²SCAN+rVV10 had errors of −31 to +145% (8 values) in HfO2 and its alloys and −11 to +27% (6 values) in ZrO2 and its alloys."], "members": [{"member": "Hf0.5Zr0.5O2", "r²SCAN+rVV10": 26.3, "r²SCAN": 27.5, "PBEsol": 27.2, "LDA": 25.1}, {"member": "HfO2", "r²SCAN+rVV10": 23.5, "r²SCAN": 24.8, "PBEsol": 24.7, "LDA": 22.7}, {"member": "ZrO2", "r²SCAN+rVV10": 29.1, "r²SCAN": 30.3, "PBEsol": 30.0, "LDA": 27.6}], "agreement": {"margin": 0.3, "all methods": {"on_each_member's_sign": {"agree": 3, "disagree": 0}, "on_each_pair's_order": {"agree": 3, "disagree": 0}}, "r²SCAN against r²SCAN+rVV10": {"on_each_member's_sign": {"agree": 3, "disagree": 0}, "on_each_pair's_order": {"agree": 3, "disagree": 0}, "mean_difference": 1.23, "mean_absolute_difference_as_percent_of_the_mean_size": 4.7, "mean_absolute_difference_in_changes_between_members_as_percent_of_their_mean_size": 1.8}, "PBEsol against r²SCAN+rVV10": {"on_each_member's_sign": {"agree": 3, "disagree": 0}, "on_each_pair's_order": {"agree": 3, "disagree": 0}, "mean_difference": 1.0, "mean_absolute_difference_as_percent_of_the_mean_size": 3.8, "mean_absolute_difference_in_changes_between_members_as_percent_of_their_mean_size": 5.4}, "LDA against r²SCAN+rVV10": {"on_each_member's_sign": {"agree": 3, "disagree": 0}, "on_each_pair's_order": {"agree": 3, "disagree": 0}, "mean_difference": -1.17, "mean_absolute_difference_as_percent_of_the_mean_size": 4.4, "mean_absolute_difference_in_changes_between_members_as_percent_of_their_mean_size": 12.5}}}, {"quantity": "the polar phase's e33, in C/m²", "methods_and_checks": ["DFT, for one domain at 0 K, from structures that the learned potential PET-MAD proposed. Each functional has its own relaxations. Signs are for an axis along the polarisation, as counted from the fluorite structure. This quantity wasn't checked against measurements in HfO2 or ZrO2."], "members": [{"member": "Hf0.5Zr0.5O2", "r²SCAN+rVV10": -1.98, "r²SCAN": -1.94, "PBEsol": -1.91, "LDA": -2.01}, {"member": "HfO2", "r²SCAN+rVV10": -1.91, "r²SCAN": -1.95, "PBEsol": -1.87, "LDA": -1.91}, {"member": "ZrO2", "r²SCAN+rVV10": -2.07, "r²SCAN": -1.95, "PBEsol": -2.0, "LDA": -2.16}], "agreement": {"margin": 0.015, "all methods": {"on_each_member's_sign": {"agree": 3, "disagree": 0}, "on_each_pair's_order": {"agree": 0, "disagree": 0, "too_close_to_tell": 3}}, "r²SCAN against r²SCAN+rVV10": {"on_each_member's_sign": {"agree": 3, "disagree": 0}, "on_each_pair's_order": {"agree": 0, "disagree": 0, "too_close_to_tell": 3}, "mean_difference": 0.04, "mean_absolute_difference_as_percent_of_the_mean_size": 3.4, "mean_absolute_difference_in_changes_between_members_as_percent_of_their_mean_size": 100.0}, "PBEsol against r²SCAN+rVV10": {"on_each_member's_sign": {"agree": 3, "disagree": 0}, "on_each_pair's_order": {"agree": 3, "disagree": 0}, "mean_difference": 0.06, "mean_absolute_difference_as_percent_of_the_mean_size": 3.0, "mean_absolute_difference_in_changes_between_members_as_percent_of_their_mean_size": 18.8}, "LDA against r²SCAN+rVV10": {"on_each_member's_sign": {"agree": 3, "disagree": 0}, "on_each_pair's_order": {"agree": 3, "disagree": 0}, "mean_difference": -0.04, "mean_absolute_difference_as_percent_of_the_mean_size": 2.0, "mean_absolute_difference_in_changes_between_members_as_percent_of_their_mean_size": 56.3}}}, {"quantity": "the polar phase's d33 with its plane clamped, in pm/V", "methods_and_checks": ["DFT, for one domain at 0 K, from structures that the learned potential PET-MAD proposed. Each functional has its own relaxations. Signs are for an axis along the polarisation, as counted from the fluorite structure. This quantity wasn't checked against measurements in HfO2 or ZrO2."], "members": [{"member": "Hf0.5Zr0.5O2", "r²SCAN+rVV10": -5.59, "r²SCAN": -5.52, "PBEsol": -5.66, "LDA": -5.75}, {"member": "HfO2", "r²SCAN+rVV10": -5.3, "r²SCAN": -5.51, "PBEsol": -5.45, "LDA": -5.31}, {"member": "ZrO2", "r²SCAN+rVV10": -6.12, "r²SCAN": -5.78, "PBEsol": -6.15, "LDA": -6.46}], "agreement": {"margin": 0.05, "all methods": {"on_each_member's_sign": {"agree": 3, "disagree": 0}, "on_each_pair's_order": {"agree": 2, "disagree": 0, "too_close_to_tell": 1}}, "r²SCAN against r²SCAN+rVV10": {"on_each_member's_sign": {"agree": 3, "disagree": 0}, "on_each_pair's_order": {"agree": 2, "disagree": 0, "too_close_to_tell": 1}, "mean_difference": 0.0667, "mean_absolute_difference_as_percent_of_the_mean_size": 3.6, "mean_absolute_difference_in_changes_between_members_as_percent_of_their_mean_size": 67.1}, "PBEsol against r²SCAN+rVV10": {"on_each_member's_sign": {"agree": 3, "disagree": 0}, "on_each_pair's_order": {"agree": 3, "disagree": 0}, "mean_difference": -0.0833, "mean_absolute_difference_as_percent_of_the_mean_size": 1.5, "mean_absolute_difference_in_changes_between_members_as_percent_of_their_mean_size": 14.6}, "LDA against r²SCAN+rVV10": {"on_each_member's_sign": {"agree": 3, "disagree": 0}, "on_each_pair's_order": {"agree": 3, "disagree": 0}, "mean_difference": -0.17, "mean_absolute_difference_as_percent_of_the_mean_size": 3.0, "mean_absolute_difference_in_changes_between_members_as_percent_of_their_mean_size": 40.2}}}, {"quantity": "the monoclinic phase's static permittivity normal to the film, with its long axis (when stress-free) in the film's plane and its twofold axis in the film's plane", "methods_and_checks": ["DFT, for one domain at 0 K, from structures that the learned potential PET-MAD proposed. Each functional has its own relaxations. Against measurements, the static permittivity of stress-free cells in r²SCAN+rVV10 had errors of −31 to +145% (8 values) in HfO2 and its alloys and −11 to +27% (6 values) in ZrO2 and its alloys."], "members": [{"member": "Hf0.5Zr0.5O2", "r²SCAN+rVV10": 20.4, "r²SCAN": 20.8, "PBEsol": 21.5, "LDA": 20.4}, {"member": "HfO2", "r²SCAN+rVV10": 19.1, "r²SCAN": 19.5, "PBEsol": 20.3, "LDA": 19.4}, {"member": "ZrO2", "r²SCAN+rVV10": 21.3, "r²SCAN": 21.8, "PBEsol": 22.3, "LDA": 21.0}], "agreement": {"margin": 0.2, "all methods": {"on_each_member's_sign": {"agree": 3, "disagree": 0}, "on_each_pair's_order": {"agree": 3, "disagree": 0}}, "r²SCAN against r²SCAN+rVV10": {"on_each_member's_sign": {"agree": 3, "disagree": 0}, "on_each_pair's_order": {"agree": 3, "disagree": 0}, "mean_difference": 0.433, "mean_absolute_difference_as_percent_of_the_mean_size": 2.1, "mean_absolute_difference_in_changes_between_members_as_percent_of_their_mean_size": 4.5}, "PBEsol against r²SCAN+rVV10": {"on_each_member's_sign": {"agree": 3, "disagree": 0}, "on_each_pair's_order": {"agree": 3, "disagree": 0}, "mean_difference": 1.1, "mean_absolute_difference_as_percent_of_the_mean_size": 5.4, "mean_absolute_difference_in_changes_between_members_as_percent_of_their_mean_size": 9.1}, "LDA against r²SCAN+rVV10": {"on_each_member's_sign": {"agree": 3, "disagree": 0}, "on_each_pair's_order": {"agree": 3, "disagree": 0}, "mean_difference": 0.0, "mean_absolute_difference_as_percent_of_the_mean_size": 1.0, "mean_absolute_difference_in_changes_between_members_as_percent_of_their_mean_size": 27.3}}}]}